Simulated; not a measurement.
{"formula": "Ca2MgPt4Si3", "space_group": "P-4m2", "property": "electric field gradients and quadrupole couplings", "method": {"name": "r²SCAN", "program": "dft", "known_error": "These runs use's own PAW data, which differ from the ground state's."}, "notes": ["The gradients are for atoms at rest. Vzz is the tensor's principal value of largest size. A coupling is the size of eQVzz/h, for the isotope's tabulated quadrupole moment Q (Stone, IAEA, INDC(NDS)-0833, 2021). A site's number counts its element's sites in the structure's order.", "Spin–orbit coupling is left out, which can move the gradients at and beside Pt. In our tests it moved some heavy elements' by next to nothing, and Bi's in Bi₂Se₃ by over half."], "caution": "Some of these results are doubtful; see the notes after them.", "values": {"sites": {"Ca": {"Vzz_1e21_V_per_m2": 1.44, "asymmetry": 0.11, "isotope": "43Ca", "quadrupole_coupling_size_MHz": 1.42, "highest_NQR_line_MHz": 0.305}, "Mg": {"Vzz_1e21_V_per_m2": 0.64, "asymmetry": 0.0, "isotope": "25Mg", "quadrupole_coupling_size_MHz": 3.07, "highest_NQR_line_MHz": 0.922}, "Pt1": {"Vzz_1e21_V_per_m2": 6.27, "asymmetry": 0.0, "Vzz_axis": "along c"}, "Pt2": {"Vzz_1e21_V_per_m2": 3.75, "asymmetry": 0.0, "Vzz_axis": "along c"}, "Pt3": {"Vzz_1e21_V_per_m2": 30.6, "asymmetry": 0.12, "Vzz_axis": "at right angles to c"}, "Si1": {"Vzz_1e21_V_per_m2": 0.01}, "Si2": {"Vzz_1e21_V_per_m2": -1.86, "asymmetry": 0.21}}}, "structure": {"cell": {"a": 4.192, "c": 10.215}, "sites": [["Ca", "2g", 0, 0.5, 0.254], ["Mg", "1a", 0, 0, 0], ["Pt", "1c", 0.5, 0.5, 0.5], ["Pt", "1d", 0, 0, 0.5], ["Pt", "2g", 0, 0.5, 0.8573], ["Si", "1b", 0.5, 0.5, 0], ["Si", "2g", 0, 0.5, 0.6266]], "relaxed_in": "r²SCAN", "starting_structure": "a calculated one from the Alexandria database"}, "ground_state": {"method": "r²SCAN", "program": "dft", "energy_above_hull_meV_per_atom": 11, "magnetic_order": "none"}, "notes_on_the_results": {"notes": ["At Pt2, a coarser mesh of k-points changes the gradient by 11%.", "By Löwdin's projections in the DFT code, Pt1's d orbitals hold 9.01 electrons, and dxy + dx²−y² − (dxz + dyz)/2 − dz² is −0.08, with z along the axis of Vzz; Pt2's d orbitals hold 9.00 electrons, and dxy + dx²−y² − (dxz + dyz)/2 − dz² is −0.05, with z along the axis of Vzz; Pt3's d orbitals hold 9.16 electrons, and dxy + dx²−y² − (dxz + dyz)/2 − dz² is −0.14, with z along the axis of Vzz. These counts move charge from anions to cations, so they compare only between sites with like neighbours, and to about 0.03 electron. A positive imbalance makes Vzz more positive, but uneven p orbitals, which aren't counted, often outweigh it.", "The gradient at Pt1, Pt2 and Pt3 is what is left of large parts that cancel.", "At Ca, Mg, Si1 and Si2, a coarser mesh of k-points may change the gradient by up to a quarter, or by 0.04 × 10²¹ V/m² where it is small.", "We haven't compared a gradient at Pt1, Pt2 and Pt3 with measurement, so the known error doesn't cover it.", "At Si1 the asymmetry comes out as 0.00. Only Vzz is given as a value, and it shows only that the gradient is near zero, since in a metal so small a one may be mostly the k-mesh's noise."]}, "run_times": {"this_property": ["r²SCAN single point with electric field gradients (10 atoms, 2,250 k-points): 2.1 min on 4 vCPUs (Intel Xeon).", "r²SCAN single point with electric field gradients on a coarser k-mesh as a check (10 atoms, 1,024 k-points): 35 s on 4 vCPUs (Intel Xeon).", "r²SCAN single point (10 atoms, 486 k-points): 35 s on 4 vCPUs (AMD EPYC).", "Together these used 13 vCPU-minutes."]}}